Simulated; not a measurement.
{"material": "Fm-3m BaF₂(111) on Fm-3m Au(111)", "what": "A dielectric film's permittivity, and the inverse capacitance of its ideal interface, calculated in r²SCAN+rVV10", "check_against_measurements": "The interface capacitance from this method failed its check against measurements, so it is only an ideal, abrupt interface's and shouldn't be taken for a real device's. On six measured capacitors it did worse than guessing, being about 60 m²/F too low for two of amorphous Al₂O₃, for which sapphire stood in, and from 7 too low to 9 too high for the others. The permittivities were far better than guessing, but also missed the bars that were set beforehand: the static one through a few crystals with soft modes, and the electronic one narrowly.", "cell": {"method": "Both lattices are from r²SCAN+rVV10 in VASP, and the electrode is strained to fit the film. This is the pair's smallest fit, whose faces needn't be those that would grow. The learned potential PET-MAD, with D3's dispersion, relaxed 32 placings and chose the endings and how the two lie. r²SCAN+rVV10 in our DFT code then relaxed the stack to 0.01 eV/Å, within any symmetry that it nearly had, and with the electrode's last 3 Å held where that potential left it. The DFT runs have no spin. It wasn't searched for unstable modes, and nothing tests whether the two would react.", "film": {"bulk_lattice_lengths_A": [6.155, 6.155, 6.155], "atoms": 54, "thickness_between_outer_atoms_A": 19.4, "plane_at_the_interface_before_relaxing": "3 F"}, "electrode": {"bulk_lattice_lengths_A": [4.112, 4.112, 4.112], "atoms": 35, "thickness_between_outer_atoms_A": 9.8, "plane_at_the_interface_before_relaxing": "7 Au", "strain_in_the_plane": "−2.0% and −2.0%"}, "shortest_distance_across": "2.66 Å, from the electrode's Au to the film's F"}, "definitions": "The permittivity is along the film's normal. For a film of thickness t, 1/C per area is t/(ε ε₀) plus this one interface's inverse capacitance, and a capacitor's other interface adds its own. t counts from where the film would begin if all its atoms had the density of its middle, and each Å by which that plane is moved into the film adds 11.29/ε m²/F. A negative value only means that the film acts thinner than t. The added oxide thickness is the same quantity in Å of SiO₂. The electrode's imperfect screening is included. A small part of that, the Fermi level's rise within its bands, was worked out from its levels outside the program. Here t counts from 1.61 Å above the electrode's highest atom. Our DFT code's own output counts t from the input's dielectric_boundary, midway between the two sides, and lacks that small part, so it prints another value.", "with_relaxed_ions": {"method": "r²SCAN+rVV10, with electrons drawn in by a charged sheet over the film. The ions relax in its field, at 0 K, with the film free along its normal and in shear but clamped in its plane. Constant forces cancel those that the first relaxation left.", "program": "our DFT code", "no_value": "The gating of the stack with relaxed ions stopped with NonConvergedError: The relaxation ran out of steps with a force of 0.000772 eV/Å (tolerance 5.42854e-05). The energy may still decrease. Raise max_steps, or a NEB's max_iterations."}, "with_frozen_ions": {"method": "r²SCAN+rVV10, on 4×4 k-points with 0.15 eV of Gaussian smearing. A charged sheet over the film draws in 3×10¹² electrons per cm², and the values come from a straight line through the potential's change in the film. The ions are frozen.", "program": "Our DFT code (PAW, 500 eV)", "known_error": "The permittivity was 5% too high on average, against 36 measured crystals. This inverse capacitance wasn't compared with measurements. A k-mesh twice as fine moved it by up to 0.3 m²/F on ten electrodes. VASP repeated it within 0.5 on five of the six stacks that had a value in both codes.", "errors_from_the_lines_bend_and_any_leak_alone": {"permittivity": 0.0009, "inverse_capacitance_m2_per_F": 0.02}, "electronic_permittivity": 2.3, "inverse_interface_capacitance_m2_per_F": 1.9, "added_oxide_thickness_A": 0.7}, "bulk_crystal": {"method": "The dielectric response of the film's bulk crystal in r²SCAN+rVV10, along the film's normal, at 0 K and in a fixed cell", "program": "our DFT code", "known_error": "Against measurements, the electronic value was 5% too high on average (41 crystals). The static one was a median of 5% off (43), but up to 60% too high where a mode is soft, and over three times too high in rutile.", "pressure_at_this_lattice_GPa": 0.2, "static_permittivity": 7.33, "electronic_permittivity": 2.3}, "structure": {"about": "As relaxed above. The first 54 atoms are the film's.", "cell_in_the_plane_A": [[0.0, 7.539], [-6.529, -3.769]], "symbols": "F Ba F F Ba F F Ba F F Ba F F Ba F F Ba F F Ba F F Ba F F Ba F F Ba F F Ba F F Ba F F Ba F F Ba F F Ba F F Ba F F Ba F F Ba F Au Au Au Au Au Au Au Au Au Au Au Au Au Au Au Au Au Au Au Au Au Au Au Au Au Au Au Au Au Au Au Au Au Au Au", "positions_A": "-4.52 -0.24 37.82; -2.34 1.02 37.01; -4.52 2.27 36.10; -2.34 1.02 34.38; -4.52 2.27 33.47; -4.52 -0.24 32.57; -4.52 2.27 30.79; -4.52 -0.24 29.90; -2.34 1.01 29.01; -4.52 -0.24 27.23; -2.35 1.01 26.34; -4.52 2.27 25.45; -2.35 1.01 23.67; -4.52 2.27 22.78; -4.52 -0.25 21.87; -4.53 2.26 20.14; -4.52 -0.25 19.23; -2.35 1.00 18.47; -6.70 3.53 37.82; -4.52 4.79 37.01; -0.17 2.27 36.10; -4.52 -2.75 34.38; -0.17 2.27 33.47; -0.17 -0.24 32.57; -6.70 -1.50 30.79; -0.17 -0.24 29.90; -4.52 -2.75 29.01; -0.17 -0.24 27.23; -4.52 4.78 26.34; -6.70 -1.50 25.45; -4.52 4.78 23.67; -0.17 2.27 22.78; -6.70 3.53 21.88; -6.70 -1.49 20.14; -6.70 -4.01 19.25; -4.54 4.77 18.46; -2.34 3.53 37.82; -0.17 4.79 37.01; -2.34 6.04 36.10; -6.70 1.02 34.38; -2.34 -1.50 33.47; -2.34 3.53 32.57; -2.34 6.04 30.79; -2.34 3.53 29.90; -6.70 1.01 29.01; -2.34 3.53 27.23; -6.70 1.01 26.34; -2.35 6.04 25.45; -6.70 1.01 23.67; -2.35 6.04 22.78; -2.35 3.52 21.87; -2.35 6.03 20.14; -2.35 3.52 19.23; -6.69 1.02 18.42; -6.04 -0.16 6.00; -6.35 1.45 8.51; -4.80 0.92 10.92; -6.05 -0.15 13.32; -6.34 1.45 15.83; -3.25 0.38 6.00; -3.56 1.99 8.51; -1.99 1.45 10.91; -3.23 0.38 13.31; -3.55 2.00 15.78; -4.18 -2.32 6.00; -4.49 -0.70 8.51; -2.93 -1.24 10.91; -4.18 -2.32 13.30; -4.48 -0.70 15.71; -0.45 0.91 6.00; -0.76 2.53 8.51; -5.73 -1.77 10.91; -0.44 0.92 13.33; -0.75 2.53 15.77; -1.38 5.76 6.00; -1.69 -0.16 8.51; -0.13 6.84 10.92; -1.37 5.77 13.33; -1.69 -0.16 15.78; -2.31 3.07 6.00; -2.62 4.68 8.51; -1.07 4.15 10.91; -2.31 3.07 13.32; -2.61 4.69 15.75; -5.11 2.53 6.00; -5.42 4.14 8.51; -3.87 3.60 10.92; -5.11 2.53 13.35; -5.41 4.15 15.79"}, "run_times": ["structure search with the learned potential PET-MAD and D3 (89 atoms): 97 s on 16 vCPUs (AMD EPYC).", "r²SCAN+rVV10 relaxation of the stack in our DFT code (89 atoms): 543 s on 16 vCPUs (AMD EPYC).", "r²SCAN+rVV10 gating of the stack with frozen ions in our DFT code (89 atoms): 726 s on 16 vCPUs (AMD EPYC).", "r²SCAN+rVV10 gating of the stack in our DFT code, with no result: 10,666 s on 32 vCPUs (AMD EPYC).", "r²SCAN+rVV10 dielectric response of the bulk crystal in our DFT code (3 atoms): 16 s on 16 vCPUs (AMD EPYC)."]}